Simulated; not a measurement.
{"formula": "CdZnS2", "space_group": "P-4m2", "property": "electric field gradients and quadrupole couplings", "method": {"name": "r²SCAN", "program": "dft", "known_error": "In our tests on 74 crystals, 83 quadrupole couplings of various elements lay typically 10% from the measured ones, and within 25% four times in five, though small ones can be far off."}, "notes": ["The gradients are for atoms at rest. Vzz is the tensor's principal value of largest size. A coupling is the size of eQVzz/h, for the isotope's tabulated quadrupole moment Q (Stone, IAEA, INDC(NDS)-0833, 2021).", "The remaining notes are on the crystal's structure and ground state.", "The gap in r²SCAN is typically 20 to 30% too narrow, by our tests."], "values": {"sites": {"Cd": {"Vzz_1e21_V_per_m2": -3.92, "asymmetry": 0.0}, "Zn": {"Vzz_1e21_V_per_m2": 1.47, "asymmetry": 0.0, "Vzz_axis": "along c", "isotope": "67Zn", "quadrupole_coupling_size_MHz": 4.35, "highest_NQR_line_MHz": 1.3}, "S": {"Vzz_1e21_V_per_m2": -1.94, "asymmetry": 0.43, "isotope": "33S", "quadrupole_coupling_size_MHz": 3.25, "highest_NQR_line_MHz": 1.68}}}, "structure": {"cell": {"a": 3.955, "c": 5.705}, "sites": [["Cd", "1a", 0, 0, 0], ["Zn", "1c", 0.5, 0.5, 0.5], ["S", "2g", 0, 0.5, 0.276]], "relaxed_in": "r²SCAN", "starting_structure": "a calculated one from the Materials Project"}, "ground_state": {"method": "r²SCAN", "program": "dft", "energy_above_hull_meV_per_atom": 20, "magnetic_order": "none"}, "notes_on_the_results": {"notes": ["The remaining notes are on the crystal's structure and ground state.", "Another structure of this formula, one built by analogy in space group I-42d, lies 12 meV per atom below the crystal."]}, "run_times": {"this_property": ["r²SCAN single point with electric field gradients (4 atoms, 400 k-points): 7 s on 4 vCPUs (AMD EPYC)."]}}